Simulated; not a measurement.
{"formula": "ScAl7N8", "space_group": "Cm", "property": "vacancy", "of": {"defect": "Al vacancy", "site": ["Al", "4b", 0.3413, 0.2476, 0.1728], "charge": 0}, "method": {"name": "r²SCAN supercell, relaxed in a fixed cell", "program": "dft", "known_error": "In 25 pure metals the vacancy's energy was 0.3 eV from the measured one on average and up to 1.1 eV off, and five vacancies other than O's in compounds with a gap were 0.2 to 1.1 eV too low; no alloy or metallic compound was checked, and of magnetic compounds only two oxides, whose O vacancies were 0.3 and 0.9 eV too high."}, "notes": ["It is in a supercell of 96 atoms that repeats every 10.0 Å.", "In the compound the chemical potential of Al is at most its element's, and wherever it is lower, the vacancy costs less by as much.", "Only the neutral defect was calculated, though in a crystal with a gap a charged one may cost less.", "An element's sites are numbered in the order in which the structure lists them.", "The remaining notes are on the crystal's structure and ground state.", "The gap in r²SCAN is typically 20 to 30% too narrow, by our tests."], "caution": "Some of these results are doubtful; see the notes after them.", "structure": {"cell": {"a": 10.037, "b": 6.321, "c": 7.426, "beta": 132.42}, "sites": [["Sc", "2a", 0, 0, 0], ["Al", "2a", 0.0914, 0, 0.6677], ["Al", "2a", 0.5068, 0, 0.0055], ["Al", "2a", 0.5827, 0, 0.6645], ["Al", "4b", 0.2544, 0.253, 0.5017], ["Al", "4b", 0.3413, 0.2476, 0.1728], ["N", "2a", 0.2063, 0, 1.0004], ["N", "2a", 0.2828, 0, 0.6683], ["N", "2a", 0.7004, 0, 0.0034], ["N", "2a", 0.762, 0, 0.6476], ["N", "4b", 0.0329, 0.2643, 0.1804], ["N", "4b", 0.4455, 0.2523, 0.5033]], "relaxed_in": "r²SCAN", "starting_structure": "an ordered model of a disordered alloy, made by putting other elements into a structure from the Materials Project or the Crystallography Open Database and relaxing it with the learned potential PET-OMat"}, "values": {"formation_energy_with_its_atom_put_in_its_element_eV": 9.32, "the_same_with_no_atom_moved_eV": 10.22, "element_as": "fcc Al (space group Fm-3m)", "change_of_net_moment_muB": 3.0}, "ground_state": {"method": "r²SCAN", "program": "dft", "energy_above_hull_meV_per_atom": 84, "magnetic_order": "none"}, "notes_on_the_results": {"notes": ["Of the sites that DFT relaxed, the cheapest is Al5.", "Relaxing moves the nearest atoms: 4 N by 0.14 to 0.30 Å outwards.", "The crystal's gap in r²SCAN is 4.65 eV, and the vacancy leaves 1.0 electrons in it, about 0.4 eV above the valence band, and 3.0 empty states in it, about 1.5 eV above the valence band.", "Many real oxides, nitrides and halides trap a hole on one or two anions beside a cation's vacancy, and a functional without exact exchange tends to spread it. So such a vacancy's empty levels may lie much deeper in the gap, and nothing here shows that it is a shallow acceptor.", "A learned potential (PET-OMat) gave DFT its first guesses. It also pushed the atoms around this vacancy to look for other minima, and found four low ones, of which DFT took the three lowest. None of those led DFT to a clearly lower form. From the undistorted crystal, DFT reached the same energy. 12 further starting structures for DFT, on three of the sites, had a new bond between two of the vacancy's anions. Those gave no clearly lower form. Also relaxed: Al2 from its first guess, 0.01 eV higher (its largest move is N's 0.34 Å, its shortest new contact is N–Sc at 2.57 Å and its highest filled level lies about 0.5 eV above the valence band); Al1 from its first guess, 0.06 eV higher (its largest move is N's 0.29 Å and its highest filled level lies about 0.4 eV above the valence band); Al3, 0.06 eV higher (its largest move is N's 0.28 Å and its highest filled level lies about 0.5 eV above the valence band); Al4 from its first guess, 0.20 eV higher; Al2 from a pushed guess, 0.22 eV higher; Al5 from a pushed guess, 0.24 eV higher; Al1 from a pushed guess, 0.29 eV higher; Al4 from a pushed guess, 0.56 eV higher; Al5 from another pushed guess, 0.90 eV higher; Al4 from another pushed guess, 0.91 eV higher; Al5 from another pushed guess, 1.01 eV higher; Al2 from a starting structure with bonded anions, 1.41 eV higher; and 5 more."]}, "run_times": {"this_property": ["The learned potential PET-OMat, relaxations of a supercell with a vacancy (95 atoms, 5 defect positions): 2.8 min on 16 vCPUs (AMD EPYC).", "r²SCAN relaxation in a fixed cell, 57 runs (6 k-points): from 23 s (95 atoms, 5 steps) to 2.0 min (95 atoms, spin-polarised, 14 steps) on 16 vCPUs (AMD EPYC), summing to 46 min.", "r²SCAN single point, 83 runs (95 atoms, spin-polarised): from 22 s (6 k-points) to 91 s (3×3×3 k-mesh) on 16 vCPUs, summing to 49 min.", "r²SCAN single point, 2 runs (16 atoms): 9 s (36 k-points) and 15 s (162 k-points) on 4 vCPUs (AMD EPYC).", "Together these used 26 vCPU-hours.", "Its runs, timed or not, include those on the perfect crystal, but not any shared ones behind its element's energy."]}}